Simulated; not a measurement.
{"formula": "C38H34Br2P2Pd", "space_group": "P-1", "property": "spin–orbit splittings at the band edges", "method": {"name": "r²SCAN with spin–orbit coupling", "program": "dft", "known_error": "In our tests on 11 semiconductors with no atom heavier than tellurium, r²SCAN's split-off energies were typically 5% under the measured ones (in Carrier and Wei, arXiv:cond-mat/0403409), while its gaps are usually too narrow, and its spin splittings have had only one test against measurement (Sakano et al., arXiv:1205.3005)."}, "notes": ["The bands, and so the gap, were made self-consistent with spin–orbit coupling, with no atom moved.", "The crystal has an inversion, which with time reversal keeps every level twofold, so no band's spins are split.", "Coordinates of k are in the reciprocal axes of the conventional cell.", "The remaining notes are on the crystal's structure and ground state.", "In a crystal of molecules, the gap in r²SCAN+rVV10 was typically 35 to 45% narrower than by G₀W₀ in our tests."], "values": {"r²SCAN_gap_without_the_coupling_eV": 2.45, "r²SCAN_gap_with_the_coupling_eV": 2.36, "valence_top_at": "zone-boundary point k = (0, 0.5, 0)", "conduction_bottom_at": "Γ", "valence_spin_splitting_meV": 0, "valence_spin_splitting_coefficient_α_eV_Å": 0, "conduction_spin_splitting_meV": 0, "conduction_spin_splitting_coefficient_α_eV_Å": 0}, "structure": {"cell": {"a": 9.877, "b": 9.891, "c": 10.226, "alpha": 70.89, "beta": 68.36, "gamma": 60.48}, "sites": [["Pd", "1a", 0, 0, 0], ["C", "2i", -0.0048, 0.3095, 0.417], ["C", "2i", 0.0109, 0.1096, 0.6324], ["C", "2i", 0.055, 0.8035, 0.4834], ["C", "2i", 0.078, 0.597, 0.7074], ["C", "2i", 0.1146, 0.3315, 0.4374], ["C", "2i", 0.1317, 0.1315, 0.651], ["C", "2i", 0.1829, 0.2433, 0.5527], ["C", "2i", 0.3041, 0.1866, 0.8913], ["C", "2i", 0.356, 0.0704, 0.8124], ["C", "2i", 0.3535, 0.8198, 0.7392], ["C", "2i", 0.3745, 0.8006, 0.603], ["C", "2i", 0.3718, 0.9577, 0.2438], ["C", "2i", 0.413, 0.2315, 0.9004], ["C", "2i", 0.4247, 0.4653, 0.354], ["C", "2i", 0.4243, 0.8417, 0.1657], ["C", "2i", 0.4457, 0.6946, 0.8284], ["C", "2i", 0.4443, 0.4468, 0.2179], ["C", "2i", 0.485, 0.6586, 0.5564], ["C", "2i", 0.4806, 1.0003, 0.2563], ["P", "2i", 0.2163, 0.0059, 0.8013], ["H", "2i", 0.0459, 0.4978, 0.7612], ["H", "2i", 0.0306, 0.9766, 0.2906], ["H", "2i", 0.0381, 0.6704, 0.7863], ["H", "2i", 0.1479, 0.8222, 0.4972], ["H", "2i", 0.1538, 0.4199, 0.3627], ["H", "2i", 0.2091, 0.5516, 0.6737], ["H", "2i", 0.1784, 0.2419, 0.9459], ["H", "2i", 0.2756, 0.2627, 0.5659], ["H", "2i", 0.2452, 1.0173, 0.2953], ["H", "2i", 0.3076, 0.898, 0.5314], ["H", "2i", 0.3364, 0.5755, 0.3902], ["H", "2i", 0.3696, 0.3232, 0.9608], ["H", "2i", 0.3384, 0.8096, 0.156], ["H", "2i", 0.3706, 0.5418, 0.1493], ["H", "2i", 0.4326, 0.7094, 0.9334], ["H", "2i", 0.4365, 0.0901, 0.3186], ["H", "2i", 0.5024, 0.6472, 0.4488], ["Br", "2i", 0.1056, 0.7117, 0.045]], "relaxed_in": "r²SCAN+rVV10", "starting_structure": "a measured one from the Crystallography Open Database"}, "ground_state": {"method": "r²SCAN+rVV10", "program": "dft", "energy_above_hull_meV_per_atom": 151, "magnetic_order": "none"}, "notes_on_the_results": {"notes": ["Without the coupling, neither edge is a threefold level that lies clear of the other bands, so no split-off energy is given."]}, "run_times": {"this_property": ["r²SCAN single point, 2 runs (77 atoms): 25 s (18 k-points) and 45 s (60 k-points) on 16 vCPUs (Intel Xeon).", "r²SCAN single point with band energies, 2 runs (77 atoms, 18 k-points): 33 s (bands at 14 k-points) and 42 s (bands at 68 k-points) on 16 vCPUs (Intel Xeon).", "r²SCAN+SOC single point with band energies (77 atoms, 18 k-points, with a search for the band edges over many further k-points): 58 s on 16 vCPUs (Intel Xeon).", "Together these used 54 vCPU-minutes."]}}